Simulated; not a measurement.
{"formula": "TlCe2CuS4", "space_group": "Cmcm", "property": "magnetic ground state among collinear orders", "method": {"name": "r²SCAN", "program": "dft", "known_error": "On compounds of Ce, Yb and the actinides in our tests, it told rightly whether a magnet has a net moment or is an antiferromagnet in 29 of 41, and gave moments to 30 of 43 that have no magnetic order. Its competing phases and elements may have used any of our builds. Put on one zero, their energies agreed within 0.13 meV per atom in nine of ten, but about one magnetic run in fifty ended in another state."}, "notes": ["The moments are spins alone, and a site's is that within a sphere whose radius is about 0.4 of its atom's shortest bond.", "The values with spin–orbit coupling rest on a further run, with no atom moved and the spins started along c. All the others leave it out. A small change in Ce's spin doesn't show that the coupling matters little.", "r²SCAN leaves the 4f electron of trivalent Ce at the Fermi level, which can make an insulator a metal. A partly filled 4f shell has several states in r²SCAN, and a calculation can end in one that is up to 0.1 eV per atom above the lowest.", "Beside the open 4f shell of trivalent Ce, Eu or Yb, the gap in r²SCAN usually opens at the 4f levels, and was 4 to 8 times too narrow in our tests on five oxides.", "The moment on Ce is the spin alone, without the orbital moment, which opposes the spin and is usually larger."], "caution": "Some of these results are doubtful; see the notes after them.", "values": {"magnetic_order": "antiferromagnetic", "kind_of_order_is_decided_in_this_method": false, "net_moment_μB_per_formula_unit": 0.0, "site_moments_μB": {"Ce": [1.0, -1.0]}, "with_spin_orbit": {"sizes_of_spin_moments_μB": {"Ce": 0.98}}, "without_it_on_the_same_k_points": {"sizes_of_spin_moments_μB": {"Ce": 1.0}}, "list_of_orders": [{"order": "the ground state's order (spins opposed in all of the Ce–Ce pairs at 4.11 Å, none at 4.15 Å, all at 5.32 Å and all at 5.84 Å)", "energy_meV_per_magnetic_atom": -0.8}, {"order": "spins opposed in none of the Ce–Ce pairs at 4.11 Å, all at 4.15 Å, none at 5.32 Å and all at 5.84 Å", "energy_meV_per_magnetic_atom": -0.3}, {"order": "spins opposed in all of the Ce–Ce pairs at 4.11 Å, none at 4.15 Å, none at 5.32 Å and all at 5.84 Å", "energy_meV_per_magnetic_atom": -0.3}, {"order": "spins opposed in none of the Ce–Ce pairs at 4.11 Å, none at 4.15 Å, all at 5.32 Å and none at 5.84 Å", "energy_meV_per_magnetic_atom": -0.3}, {"order": "parallel spins", "energy_meV_per_magnetic_atom": 0}]}, "structure": {"cell": {"a": 4.108, "b": 14.073, "c": 14.039}, "sites": [["Tl", "4c", 0, 0.1039, 0.25], ["Ce", "8f", 0, 0.3657, 0.0607], ["Cu", "4c", 0, 0.8342, 0.25], ["S", "4a", 0, 0, 0], ["S", "4c", 0, 0.4245, 0.25], ["S", "8f", 0, 0.2612, 0.615]], "relaxed_in": "r²SCAN", "starting_structure": "a calculated one from the Alexandria database"}, "ground_state": {"method": "r²SCAN", "program": "dft", "energy_above_hull_meV_per_atom": 1}, "notes_on_the_results": {"notes": ["By their coarse meshes of k-points, the list's energies can be several meV off.", "The lowest orders that were compared lie within 1 meV per magnetic atom of each other, so in this method the crystal would order only below about 10 K, if at all, unless other pairs of spins couple more strongly.", "The magnetic order is undecided, since the lowest states are too close to rank with confidence. One of them has a net moment of 2.0 μB per formula unit, and the values are for another. Spins are opposed in all of the Ce–Ce pairs at 4.11 Å and in none at 4.15 Å. The pairs that S bridges at over 140° are Ce–S–Ce at 5.32 Å (145°) and 5.84 Å (180°), all opposed.", "This is the lowest state found from 15 collinear starts. The list's distances and energies, per Ce, are from rougher runs with fewer k-points, on the structure relaxed from parallel spins. With the full k-points, and relaxed only where that promised a gain, this state lies 0.8 meV per Ce below parallel spins. Relaxing this order promised next to no gain, so its structure is the one to which the parallel start relaxed. The gap depends on the order: in r²SCAN and on the same k-points, another state, with a net moment of 2.0 μB per formula unit, has a gap that is 0.13 eV narrower. The list leaves out further states, from −0.3 up.", "The ground state's band edges weren't searched for again with spin–orbit coupling, so its gap with that may be too wide."]}}